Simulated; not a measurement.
{"formula": "KMg(NH)(NH2)", "space_group": "Pnma", "property": "lattice thermal conductivity", "of": {"temperature_K": 300}, "method": {"name": "the phonons' Boltzmann equation with three-phonon, four-phonon and isotope scattering, and wave-like tunnelling between branches, on forces from r²SCAN", "program": "The DFT code, phono3py 4.13 and FourPhonon 1.3, with our own scripts for the force constants", "known_error": "In our tests near 300 K, some in PBEsol, crystals that were too anharmonic for this method or had imaginary modes came out at 0.3 to 4 times the measured value."}, "notes": ["An element's sites are numbered in the order in which the structure lists them.", "Wavevectors q are in the reciprocal axes of the conventional cell.", "The remaining notes are on the crystal's structure and ground state.", "The gap in r²SCAN is typically 20 to 30% too narrow, by our tests."], "caution": "Some of these results are doubtful; see the notes after them.", "values": {"conductivity_W_per_m_K": null}, "structure": {"cell": {"a": 9.433, "b": 3.649, "c": 9.788}, "sites": [["K", "4c", 0.2372, 0.25, 0.1713], ["Mg", "4c", 0.4617, 0.25, 0.896], ["N", "4c", 0.0068, 0.25, 0.8106], ["N", "4c", 0.1245, 0.25, 0.4586], ["H", "4c", 0.2328, 0.25, 0.4602], ["H", "8d", 0.0428, 0.0328, 0.8657]], "relaxed_in": "r²SCAN", "starting_structure": "a measured one, of the deuterated compound, from the Crystallography Open Database"}, "ground_state": {"method": "r²SCAN", "program": "dft", "energy_above_hull_meV_per_atom": 0, "magnetic_order": "none"}, "notes_on_the_results": {"notes": ["The conductivity isn't settled, since the calculation gives its phonons a mean width of 68.9% of their frequencies, counting none as over 100%, which is too wide for the method, whose limit is 8%. That width may be the method's error, since the crystal has stiff bonds, with phonons up to 3517 cm⁻¹, and where such bonds swing, as in a molecular ion, this method can overstate four-phonon scattering. Without four-phonon scattering, whose calculated rates are unsure once they are so high, the mean width would be 5.1%. The fitted force constants give no imaginary phonon.", "The solution itself came to 1.42 W/(m K), as a mean over directions. That and the figures below may be far off, and count as no values. In our tests, crystals that were too anharmonic mostly came out at 0.4 to 0.9 times their measured conductivities, but CuI at 4 times. The force constants were fitted to the forces in 50 randomly displaced supercells, with Born charges found by perturbation theory with r²SCAN.", "By direction, the solution came to 1.21 W/(m K) along a, 2.04 along b and 1.00 along c.", "The heat capacity is 2.19 MJ/(m³ K). In displacements as large as classical thermal motion's, the cubic forces are 22% of the harmonic ones. The strongest bonds set that figure, which says little of a loosely held atom. Over all the modes, most of which carry little heat, the phonons' widths are on average 68.9% of their frequencies, and would be 5.1% without four-phonon scattering. Four-phonon collisions make 77% of the scattering of those that carry the heat.", "Half of the heat is carried by phonons below 57 cm⁻¹, and nine tenths below 205, in a spectrum that reaches 3517 and whose widest gap runs from 1595 to 3424. Half is carried by free paths of over 1.8 nm, in modes that hold 0.71% of the heat capacity. Half is carried by phonons that are faster than 2.4 km/s, and half by those that live longer than 0.63 ps. These medians follow whichever modes still carry the heat, so more scattering can raise them. Those figures are of the mean over directions. In the worst one, half of the heat is carried by modes that hold 0.15% of the heat capacity, and the carriers' velocities have a median component that way of 2.0 km/s, and their lifetimes a median of 1.2 ps. In the best, those are 0.61%, 2.4 km/s and 0.37 ps.", "By frequency, in steps of 25 cm⁻¹ from zero, the shares of the heat are 17, 20, 31, 7, 6, 2, 3, 3, 5 and 2%, with 4% above 250. By branch, counted from the lowest at each wavevector, the first 6 carry 17, 14, 8, 22, 6 and 3%, and the other 78 together 31%.", "These are the 8 modes with the largest shares of the heat on this mesh of 275 wavevectors, each with its number of equivalent wavevectors, its frequency, speed and lifetime, and their joint share: branch 4 at q = (0, 1/11, 0), ×2, 52 cm⁻¹, 5.8 km/s, 2.7 ps, 9.2%; branch 4 at q = (0, 1/11, 1/5), ×4, 57 cm⁻¹, 5.4 km/s, 1.1 ps, 5.1%; branch 2 at q = (1/5, 0, 0), ×2, 22 cm⁻¹, 3.0 km/s, 5.0 ps, 3.7%; branch 1 at q = (1/5, 0, 1/5), ×4, 18 cm⁻¹, 1.9 km/s, 6.3 ps, 3.2%; branch 1 at q = (1/5, 0, 0), ×2, 19 cm⁻¹, 2.6 km/s, 4.1 ps, 2.4%; branch 3 at q = (0, 0, 1/5), ×2, 23 cm⁻¹, 3.1 km/s, 3.0 ps, 2.3%; branch 4 at q = (1/5, 1/11, 0), ×4, 58 cm⁻¹, 5.2 km/s, 0.54 ps, 2.3%; branch 4 at q = (1/5, 1/11, 1/5), ×8, 61 cm⁻¹, 4.6 km/s, 0.39 ps, 2.3%. The modes nearest Γ also stand for the longer waves that the mesh misses, so their shares, and those of the lowest frequencies, depend on the mesh. The four-phonon rates are sampled at random, so the lifetime and share of a mode that is scattered mostly that way can be far off.", "It would be 86% higher without four-phonon scattering, the same with one isotope of each element, and the same by relaxation times, which treat every collision as resisting the flow. Tunnelling between modes gives 87% of it, or 1.2 W/(m K), which is left out of the shares of the heat above. Our own correction for the longest sound waves, which phono3py's mesh samples poorly, gives 2% of the conductivity. In grains of 100 nm, whose walls scatter every phonon, it is 1.41 W/(m K), or 99% as much. That includes 1.2 W/(m K) of tunnelling, which was calculated again with the walls' scattering added to the modes' widths. Of the heat in those grains, tunnelling aside, half is carried below 57 cm⁻¹ and nine tenths below 206, and the lowest three branches carry 38%. With tunnelling, the conductivity within such a grain is 1.20 W/(m K) along a, 2.02 along b and 0.99 along c. Tunnelling isn't calculated again for the mean values without four-phonon scattering and with one isotope of each element, but is held at 1.2 W/(m K).", "By the fitted force constants, the lowest optical mode at Γ is 34 cm⁻¹, with 82% of its kinetic energy on K and 11% on N; and the lowest mode of the waves that double the cell, at q = (0, 0, 1/2), is 36 cm⁻¹, moving the atoms mostly along a, with 67% of its kinetic energy on K, 18% on N (12% on N1) and 10% on Mg. Under 40 cm⁻¹ the fit can be off by tens of cm⁻¹, and can hide a weak instability. A mode can be low because its atoms are heavy, so these shares needn't show which atom is held most loosely.", "At 300 K its phonons are strongly damped. Heat then also shifts their frequencies, which is left out, and can change the value by a third or more. The widths and the four-phonon share may be too high, and the conductivity too low, since the crystal has stiff bonds, with phonons up to 3517 cm⁻¹, and where such bonds swing, as in a molecular ion, this method can overstate four-phonon scattering. Hydrogen's zero-point motion is large, and its effect on the force constants is left out. In our test, r²SCAN gave LiH 1.5 times its measured conductivity, and NaH 3 times a pressed pellet's.", "A separate calculation of its harmonic spectrum, by frozen waves, found no imaginary mode at its own wavevectors."]}, "run_times": {"this_property": ["Drawing of randomly displaced supercells: 3 s on 4 vCPUs (AMD EPYC).", "r²SCAN single point, 54 runs: from 6 s (140 atoms, 1 k-point) to 27 s (140 atoms, 2×2×2 k-mesh) on 16 vCPUs, summing to 9.6 min.", "r²SCAN DFPT permittivity and Born charges with their ground state (28 atoms, 40 k-points, further k-points of its own for the field's response): 23 s on 16 vCPUs (AMD EPYC).", "phono3py and FourPhonon, phonon Boltzmann transport with three-phonon scattering and randomly sampled four-phonon processes, after a fit of force constants to given forces (28 atoms, 275 three-phonon q-points): 4.4 min on 16 vCPUs (Intel Xeon).", "Together these used 3.8 vCPU-hours."]}}